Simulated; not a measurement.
{"formula": "YCu2", "space_group": "Imma", "property": "relaxed structure and ground state", "method": {"name": "vdW-DF-cx", "program": "VASP 6.6.1", "in_general": "The crystal is relaxed with density functional theory in VASP, a plane-wave PAW code, using vdW-DF-cx, a nonlocal van der Waals functional, with spin. DFT starts from a learned potential's guess (PET-MAD or PET-OMat) where that lies near the starting structure, and from the starting structure too where the guess goes far. A few collinear magnetic orders are tried wherever a moment survives, and the relaxation keeps the starting symmetry unless such an order lowers it. All this is at 0 K, for perfectly ordered crystals, without zero-point energy, spin–orbit coupling or a Hubbard U. VASP gives the energies, forces and stresses, and our own optimiser moves the atoms and the cell, with the stress corrected for the finite cutoff."}, "values": {"volume_Å3_per_atom": 17.32, "density_g_per_cm3": 6.9, "formation_energy_eV_per_atom": -0.276, "band_gap_eV": 0.0, "magnetic_order": "none"}, "structure": {"cell": {"a": 4.251, "b": 6.739, "c": 7.256}, "sites": [["Y", "4e", 0, 0.25, 0.0449], ["Cu", "8h", 0, 0.0525, 0.6646]], "relaxed_in": "vdW-DF-cx", "starting_structure": "a measured one from the Crystallography Open Database", "before_relaxation": {"space_group": "Imma", "cell": {"a": 4.308, "b": 6.891, "c": 7.303}, "sites": [["Y", "4e", 0, 0.25, 0.046], ["Cu", "8h", 0, 0.052, 0.662]]}}, "measured": ["Measured at an unlisted temperature: a = 4.308 Å, b = 6.891 Å and c = 7.303 Å (Kejriwal and Ryba, Acta Crystallographica 16, 853, 1963; COD 2310298). The relaxed volume is 4.1% smaller. In the measured cell, the relaxed fractional coordinates put every atom within 0.02 Å of its measured place."], "notes_on_the_results": {"notes": ["Relaxed YCu₂: space group Imma, 6 atoms in the primitive cell, 17.32 Å³ per atom, 6.90 g/cm³", "Neighbours: Y has 12 Cu (6 at 2.93, 2 at 3.06 and 4 at 3.07 Å) and 4 Y (2 at 3.43 and 2 at 3.66 Å). Cu has 4 Cu (2 at 2.46, 1 at 2.49 and 1 at 2.66 Å) and 6 Y (3 at 2.93, 1 at 3.06 and 2 at 3.07 Å).", "Formation energy: −0.276 eV per atom, from hcp Y (space group P6_3/mmc) and fcc Cu (space group Fm-3m).", "Magnetism: no moments. No lower state came from starting with parallel spins.", "Band gap (vdW-DF-cx): none, so it is a metal. The density of states at the Fermi level, averaged over about 0.1 eV, is 0.61 per eV per atom."]}, "run_times": {"this_calculation": ["VASP, vdW-DF-cx single point, 4 runs (6 atoms): from 42 s (45 k-points, spin-polarised, light settings) to 3.0 min (500 k-points) on 16 vCPUs (AMD EPYC), summing to 7.7 min.", "The learned potential PET-OMat, finite-difference Hessian to precondition DFT's relaxation, 2 runs (6 atoms): 9 s each on 4 vCPUs (AMD EPYC).", "VASP, vdW-DF-cx relaxation, 2 runs (6 atoms): 5.1 min (500 k-points, 6 steps) and 5.8 min (180 k-points, 8 steps) on 16 vCPUs.", "VASP, vdW-DF-cx single point with band energies (6 atoms, 500 k-points, bands at 228 k-points): 2.4 min on 16 vCPUs (AMD EPYC).", "Together these used 5.6 vCPU-hours."]}}